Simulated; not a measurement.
{"series": "CCHCCHC* → CCHC* + CHC* on Ru(0001)", "what_changes": "the layer that covers the face", "about": "These values are gathered from the members' own records, and the series may have further members that aren't given here. A pair of members is compared in the methods that have both. The methods disagree on it if two put it in opposite orders, each by more than any stated margin, and it's otherwise too close to tell if one is within that margin. Signs are counted likewise. A percentage is null where the mean size is within the margin. Agreement between methods doesn't show that they're right.", "quantities": [{"quantity": "the top above the reactants, in eV", "methods_and_checks": ["Plane-wave PAW DFT. rev-vdW-DF2 made the structures and vibrations, from starts that learned potentials proposed, and r²SCAN+rVV10, optB88-vdW and RPBE are single points on those structures. optB88-vdW is close kin to rev-vdW-DF2, so their agreement shows little. RPBE has no dispersion, so it binds large fragments too weakly, to the slab and to each other. A star marks what is adsorbed. Energies are electronic, with no zero-point energy unless they say so. PET-MAD ran with D3 dispersion. A covered cell keeps its whole layer, and no barrier to getting through that is counted. Against 15 barriers of small molecules on Ru, Rh, Ir and NiAl, derived from measurements (three are those of functionals that match molecular beams, one of them RPBE), the mean absolute error was 0.41 eV (46% of the mean size) in rev-vdW-DF2, 0.50 (55%) in r²SCAN+rVV10, 0.35 (39%) in optB88-vdW and 0.16 (18%) in RPBE. On average rev-vdW-DF2 put the 7 from the gas 0.56 eV (77%) too low, the 5 splittings on the surface 0.29 eV (31%) too low and the 3 recombinations 0.28 eV (22%) too high. In rev-vdW-DF2, 29 differences between them of over 0.2 eV (0.87 on average) were 58% off, and 86% had the right sign. So rev-vdW-DF2 missed our pass mark (0.2 eV and 25%, with differences under 50% off and 85% right in sign). RPBE met it. Trends between faces are barely tested. No measured case had a halogen, a precursor or a large ligand, or was on Mo or a silicide. That check is of clean faces. Among spectators only two values were checked, water's binding among O on Ru and CO's barrier to burning among O on Rh (with 0.44 of a layer, against the measured 0.5), and the mean absolute error was 0.18 eV (20% of the mean size) in rev-vdW-DF2, 0.33 (37%) in r²SCAN+rVV10, 0.18 (21%) in optB88-vdW and 0.27 (30%) in RPBE. These are too few for a pass."], "members": [{"member": "none", "rev-vdW-DF2": 1.18, "r²SCAN+rVV10": 1.19, "optB88-vdW": 1.19, "RPBE": 1.2}, {"member": "O*, 10 in the cell, or 9.8 a nm²", "note": "In DFT a rough band between a minimum of the reactants and one of the products showed no saddle above both, so the top is the highest minimum on it. Its own record lists doubts. ", "rev-vdW-DF2": 1.74, "r²SCAN+rVV10": 1.68, "optB88-vdW": 1.77, "RPBE": 1.82}], "agreement": {"margin": 0.05, "all methods but RPBE": {"on_each_member's_sign": {"agree": 2, "disagree": 0}, "on_each_pair's_order": {"agree": 1, "disagree": 0}}, "all methods": {"on_each_member's_sign": {"agree": 2, "disagree": 0}, "on_each_pair's_order": {"agree": 1, "disagree": 0}}, "r²SCAN+rVV10 against rev-vdW-DF2": {"on_each_member's_sign": {"agree": 2, "disagree": 0}, "on_each_pair's_order": {"agree": 1, "disagree": 0}, "mean_difference": -0.025, "mean_absolute_difference_as_percent_of_the_mean_size": 2.4, "mean_absolute_difference_in_changes_between_members_as_percent_of_their_mean_size": 12.5}, "optB88-vdW against rev-vdW-DF2": {"on_each_member's_sign": {"agree": 2, "disagree": 0}, "on_each_pair's_order": {"agree": 1, "disagree": 0}, "mean_difference": 0.02, "mean_absolute_difference_as_percent_of_the_mean_size": 1.4, "mean_absolute_difference_in_changes_between_members_as_percent_of_their_mean_size": 3.6}, "RPBE against rev-vdW-DF2": {"on_each_member's_sign": {"agree": 2, "disagree": 0}, "on_each_pair's_order": {"agree": 1, "disagree": 0}, "mean_difference": 0.05, "mean_absolute_difference_as_percent_of_the_mean_size": 3.4, "mean_absolute_difference_in_changes_between_members_as_percent_of_their_mean_size": 10.7}}}]}